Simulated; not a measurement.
{"formula": "KNpGeO5", "space_group": "C2/c", "property": "magnetic ordering temperature, exchange couplings and magnons", "method": {"name": "r²SCAN+U (U = 1 eV on Np) fit to collinear orders' energies, with a classical Monte Carlo", "program": "The DFT code and UppASD 6.0.2", "known_error": "Our tests had too few crystals with such spins to give its error."}, "notes": ["These values belong to the calculated collinear order, which may well not be the real one, and another order would have others.", "The couplings are from the energies of collinear orders, with the relaxed crystal held. 16 runs were made, in cells of up to 32 atoms. The k-meshes have 24 to 45 points.", "The Curie–Weiss temperature is much rougher than an ordering temperature, and can have the wrong sign where couplings compete.", "With the same couplings, quantum spins S would have mean-field and Curie–Weiss temperatures (S + 1)/S times as large as these classical ones.", "With a U the couplings and magnons may still be too strong. Classical spins order too low, which can hide that in the temperature.", "The remaining notes are on the crystal's structure and ground state.", "The ground state's moments on neptunium are the spins alone, without the orbital moments that spin–orbit coupling brings. The real moments on neptunium, and their order, may be quite different, or they may vanish.", "With spin–orbit coupling a gap in r²SCAN+U is usually too narrow, so it needn't be nearer the real one than the gap without.", "r²SCAN+U can choose the wrong magnetic order, or give one to a crystal that really has none."], "caution": "Some of these results are doubtful; see the notes after them.", "structure": {"cell": {"a": 7.264, "b": 9.682, "c": 7.875, "beta": 114.77}, "sites": [["K", "4e", 0, 0.3342, 0.25], ["Np", "4a", 0, 0, 0], ["Ge", "4e", 0, 0.6872, 0.25], ["O", "4e", 0, 0.0658, 0.25], ["O", "8f", 0.0898, 0.2088, 0.6174], ["O", "8f", 0.1924, 0.4245, 0.899]], "relaxed_in": "r²SCAN+U (U = 1 eV on Np)", "starting_structure": "a calculated one from the Alexandria database"}, "values": {"neel_temperature_K": null}, "ground_state": {"method": "r²SCAN+U", "program": "dft", "energy_above_hull_meV_per_atom": 47, "magnetic_order": "antiferromagnetic"}, "notes_on_the_results": {"notes": ["Because of the f moments of Np, none of the figures below is given as a value.", "They are fitted to E = −Σ J e·e over pairs of unit vectors, so a positive J favours parallel spins. There are 7 couplings, out to 7.9 Å, which take in those of longer bonds. Of the couplings, 2 are too small to tell from none, and taken as none. The fit misses the energies by 0.01 meV per spin, where those energies span 15 meV per spin. The spins are Np 2.0 μB, by the orders' net moments. Spin–orbit coupling is left out, and the functional describes the f moments of Np badly, so what follows may be far from the truth.", "The chief couplings in meV, each with the first atom's number of such neighbours and how their spins lie: Np–Np −7.23 (2 at 3.94 Å, opposed), +0.30 (2 at 6.05 Å, half opposed), +0.06 (4 at 6.34 Å, half opposed), +0.21 (2 at 6.66 Å, parallel), +0.24 (2 at 7.88 Å, parallel).", "All of one atom's couplings add up to: Np +15.4 meV. In such a sum each counts as positive where it favours this order. In the model, parallel spins lie 14 meV per spin above this order, with the structure held.", "Cooled in UppASD, the model ends in a spiral or canted state, 0.02 meV per spin below this order. That gain is 0.2% of the cooled state's energy. In that state the Np–Np pairs at 6.05 Å that are opposed in this order have a mean cosine of +0.15, and the Np–Np pairs at 6.05 Å that are parallel in this order have a mean cosine of +0.22. The gain is under twice what the fit misses its own energies by, so it doesn't show which state is really lower.", "In a classical Monte Carlo (UppASD) the cooled state orders at 11 K, against 60 K in mean field. That state isn't the collinear order that was calculated, but is nearly level with it and has no net moment either. In one direction its order has next to no stiffness, since its layers or chains are hardly coupled or since couplings cancel, and a lone layer or chain of such spins never quite orders. So the Monte Carlo's figure is only an estimate: the temperature at which the order spreads across the finite sample that was simulated, or across one of its layers. Whether and where the real crystal orders would depend on its anisotropy and on quantum fluctuations, which are left out. The Curie–Weiss temperature is −49 K for these classical spins.", "The remaining notes are on the crystal's structure and ground state.", "The ground state's band edges weren't searched for again with spin–orbit coupling, so its gap with that may be too wide."]}, "run_times": {"this_property": ["r²SCAN+U single point, 15 runs (spin-polarised): from 37 s (16 atoms, 45 k-points) to 3.0 min (32 atoms, 24 k-points) on 16 vCPUs (Intel Xeon), summing to 25 min.", "r²SCAN+U single point (16 atoms, 45 k-points, spin-polarised): 2.4 min on 4 vCPUs (Intel Xeon).", "UppASD, classical Heisenberg Monte Carlo temperature scan with the model's ground state (4 spins and 24 couplings per cell, supercells of some thousands of spins): 35 s on 16 vCPUs (Intel Xeon).", "Together these used 7.0 vCPU-hours."]}}